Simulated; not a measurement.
{"material": "amorphous SiO₂/largely crystalline HfO₂ with an oxide layer of 75% U and 25% Yb", "family": "dipole layers between amorphous silica and largely crystalline hafnia", "design": {"dopant": "U", "codopant": "Yb", "share": 25}, "added_cations_1e14_per_cm2": {"U": 5.44, "Yb": 1.81}, "method": "Learned potentials made this structure. NEP89 quenched the two films, and PET-MAD relaxed them, and then, with every mass set to 25 u, melted the middle of the stack at 5000 K, held it at 3200 K for 4.5 ps, cooled it to 1400 K in 9 ps and then to 100 K, and relaxed it. r²SCAN in VASP at 420 eV (PAW, Γ point, dipole correction) then relaxed it for up to 12 steps, towards 0.12 eV/Å. Atoms tagged 0 stayed where the potentials put them, and those tagged 2 moved as one body. A threshold shift is the vacuum step of a blank, which is the same stack with a layer of HfO₂, less this stack's. The learned potential is poor for open 4f shells, so it melted Lu in place of Yb, and only the DFT relaxation tells the two apart. There Yb is trivalent, with its 4f electrons held in the core, so their levels are left out of the gap. Our DFT code has no PAW file of Eu, Gd or Yb with 4f in the core, so VASP calculated these cells. The undoped ones are our DFT code's.", "check_against_measurements": "This method missed its check: for six elements, differences between mean shifts were 0.32 V off, where 0.25 was allowed and predicting no change gives 0.44. That supports a large change's direction, and not its size. The other quantities are unchecked. No measured shift was compared for U. No measured shift was compared for Yb.", "limits": "There is no silicon channel, gate metal or fixed charge, and the layer was put at the interface by hand. The potentials have no explicit long-range electrostatics. PET-MAD's energies favour large dipoles more than r²SCAN's do, so it probably exaggerates differences between layers. The slab's free faces can set its gap. The melt's height is fixed by an assumed volume for each oxide, which the added thickness mostly repeats.", "note": "This is one small glass. Its step scatters from glass to glass by 0.6 to 1.2 V, depending on the layer, so only the mean of many is a prediction. A state's shares are of its weight inside VASP's PAW spheres, and another division would give other shares.", "zero_of_the_shifts": "The blank only adds HfO₂ to HfO₂, which should shift nothing, yet its vacuum step lies 0.26 ± 0.05 V from that of the stack with no layer, for an unknown cause. So the zero of these shifts is unsure by about that much, and those from the blank were mostly more negative than the measured ones. This layer's mean shift is negative from the blank and positive from the stack with no layer, so the calculation doesn't show which way it moves a threshold.", "threshold_shift_of_all_cells_V": {"mean": -0.079, "standard_error": 0.065, "cells": 127, "mean_from_the_stack_with_no_layer": 0.186}, "r2SCAN": {"vacuum_step_hafnia_less_silica_eV": 0.021, "slab_gap_eV": 0.519, "highest_filled_state_shares": {"O": 0.93, "Si": 0.0, "Hf": 0.07, "U": 0.0, "Yb": 0.0}, "lowest_empty_state_shares": {"O": 0.02, "Si": 0.0, "Hf": 0.0, "U": 0.98, "Yb": 0.0}, "threshold_shift_V": -1.843, "largest_force_left_eV_per_angstrom": 0.255, "dopants": {"U": {"effective_coordination_number": 4.82, "oxygen_bond_angstrom": 2.047, "share_of_its_oxygens_on_Si": 0.15, "share_of_its_oxygens_on_Hf": 0.63}, "Yb": {"effective_coordination_number": 4.96, "oxygen_bond_angstrom": 2.145, "share_of_its_oxygens_on_Si": 0.25, "share_of_its_oxygens_on_Hf": 0.33}}, "Si_O_Si_bridges": 44, "oxygens_on_one_Si": 8, "O_O_bonds": 0}, "structure_from_the_learned_potentials": {"cell_angstrom": [10.5, 10.5, 30.0], "elements": "O O Si O O O O O O Si Si Si Si O O Si O Si O O O Si Si O O Si O O Si O O O O Si O Si Si O O Si O O O O O O O O Si O O O Si O O O O Si Si Si Si O Si Si O O O O O Si O O Hf O O Hf O Hf Hf O O O Hf Hf O O Hf O Hf O Hf O O O Hf O Hf O O O O O Hf O O O O O O O O O O O O O O O O Hf O O Hf Hf O O O Hf O O Hf Hf O O O Hf O O Hf Hf O Hf Hf Hf U O O U O O O O O O O O O O O O O Yb O Yb U U O U O O O U O", "tags": "11001001010010001110111011101010100111100110100101100101011000010011101021212121212121112222221211111221222211121111211111121122221122221221212211111111111111111111111111111", "positions_angstrom": [[10.284, 3.058, 12.247], [4.298, 8.53, 9.76], [0.344, 5.976, 6.088], [9.718, 9.804, 5.277], [5.59, 2.495, 10.253], [4.152, 6.838, 7.775], [7.251, 0.693, 5.161], [8.38, 4.507, 11.271], [0.529, 8.757, 7.395], [7.413, 0.563, 12.494], [0.458, 9.596, 8.767], [3.5, 6.407, 6.348], [3.358, 5.033, 11.41], [6.832, 5.11, 6.638], [0.654, 3.058, 7.82], [5.507, 4.121, 6.506], [6.602, 0.046, 9.624], [8.947, 8.516, 11.06], [8.142, 5.744, 8.961], [6.113, 8.684, 7.781], [1.486, 2.263, 10.377], [5.159, 3.918, 9.603], [7.602, 5.672, 10.449], [4.323, 5.068, 5.891], [10.091, 8.212, 12.165], [3.19, 9.51, 10.448], [1.151, 2.54, 15.574], [5.189, 3.599, 8.014], [0.452, 2.111, 9.128], [5.562, 2.706, 5.634], [3.389, 6.646, 11.431], [8.28, 10.356, 7.364], [5.848, 0.562, 12.043], [6.818, 10.139, 8.047], [4.544, 0.043, 5.245], [1.354, 2.976, 11.861], [2.475, 2.155, 14.635], [4.957, 7.862, 13.384], [9.629, 9.093, 9.676], [5.759, 1.071, 5.798], [3.595, 9.379, 7.395], [1.865, 4.5, 11.772], [6.088, 5.132, 10.219], [9.48, 6.137, 7.018], [4.44, 4.479, 12.427], [8.721, 3.647, 7.368], [3.735, 7.748, 5.386], [1.754, 9.346, 9.727], [0.486, 8.895, 5.761], [9.5, 2.466, 9.798], [6.297, 2.925, 14.616], [1.92, 6.02, 6.566], [4.563, 8.34, 8.199], [3.912, 0.467, 10.277], [1.916, 9.595, 5.316], [3.663, 4.412, 9.936], [0.292, 7.362, 5.192], [3.522, 7.696, 12.664], [5.464, 0.905, 10.486], [8.717, 0.44, 5.893], [3.476, 9.358, 5.767], [0.119, 4.393, 5.609], [10.071, 3.192, 6.604], [9.011, 3.008, 11.26], [9.642, 1.796, 5.891], [0.574, 0.648, 8.391], [3.048, 9.114, 12.013], [8.125, 9.686, 11.918], [10.064, 0.428, 13.521], [8.234, 5.179, 7.505], [7.945, 7.202, 10.961], [5.866, 0.78, 7.394], [6.74, 5.776, 23.312], [6.977, 5.868, 14.251], [4.991, 6.89, 23.021], [6.754, 6.779, 18.749], [6.738, 4.403, 24.784], [4.873, 4.505, 20.669], [1.492, 3.112, 24.412], [4.091, 8.36, 19.539], [3.242, 4.403, 24.783], [5.959, 8.105, 17.418], [8.491, 8.363, 24.408], [6.746, 1.624, 18.615], [1.493, 9.618, 22.826], [2.126, 5.287, 16.098], [8.65, 4.348, 20.743], [6.776, 0.207, 21.266], [3.239, 5.776, 23.31], [3.24, 9.653, 24.784], [10.241, 0.53, 23.308], [10.24, 4.406, 24.785], [3.241, 1.962, 24.839], [6.741, 7.212, 24.837], [3.599, 1.69, 19.477], [1.492, 4.367, 22.829], [1.049, 3.978, 17.285], [10.279, 5.556, 21.189], [10.45, 3.141, 20.498], [3.007, 0.73, 15.135], [8.975, 3.709, 14.965], [8.489, 4.368, 22.83], [8.491, 3.112, 24.412], [9.971, 8.167, 20.352], [10.241, 1.964, 24.836], [3.24, 7.212, 24.835], [4.991, 1.641, 23.022], [10.241, 7.215, 24.836], [3.124, 0.337, 17.98], [7.314, 6.138, 16.749], [8.258, 0.248, 19.036], [8.489, 9.617, 22.824], [0.599, 0.488, 18.372], [9.918, 0.427, 21.126], [6.816, 8.218, 20.281], [3.58, 0.398, 21.025], [8.49, 6.892, 23.021], [5.365, 10.056, 15.909], [5.269, 5.576, 19.044], [4.332, 9.239, 17.847], [10.13, 5.604, 16.916], [6.766, 5.189, 21.225], [9.89, 1.494, 19.422], [6.74, 0.527, 23.312], [5.158, 2.042, 17.208], [5.354, 2.721, 19.708], [10.24, 9.656, 24.778], [1.492, 8.362, 24.408], [4.99, 9.614, 22.827], [1.492, 1.644, 23.022], [8.442, 9.538, 20.679], [1.605, 4.349, 20.672], [4.992, 4.365, 22.827], [6.741, 1.962, 24.838], [6.741, 9.653, 24.783], [4.991, 8.36, 24.411], [8.066, 2.795, 19.58], [8.49, 1.643, 23.021], [3.24, 0.527, 23.313], [8.655, 5.68, 15.44], [1.49, 6.892, 23.02], [5.134, 9.517, 20.778], [10.24, 5.778, 23.313], [4.992, 3.111, 24.41], [6.026, 7.576, 15.282], [4.649, 6.339, 15.597], [9.772, 0.081, 16.011], [5.513, 1.374, 15.368], [3.213, 5.624, 21.178], [7.628, 8.512, 14.871], [9.908, 7.161, 14.719], [9.899, 2.777, 17.431], [0.888, 8.055, 17.312], [5.415, 0.125, 19.035], [8.697, 7.936, 18.151], [3.161, 8.502, 16.372], [3.736, 3.114, 14.92], [1.109, 9.045, 14.834], [2.094, 2.171, 13.041], [8.44, 5.635, 19.218], [7.513, 0.603, 14.105], [5.078, 4.628, 14.3], [7.533, 1.617, 16.67], [1.571, 10.315, 16.687], [1.693, 7.176, 15.662], [10.151, 6.923, 18.807], [3.186, 3.117, 20.906], [9.285, 1.883, 15.574], [2.504, 7.048, 13.788], [2.148, 3.067, 18.629], [8.004, 1.913, 11.842], [9.72, 9.154, 14.021], [1.177, 5.472, 18.93]]}, "structure_after_r2SCAN": {"cell_angstrom": [10.5, 10.5, 30.0], "elements": "O O Si O O O O O O Si Si Si Si O O Si O Si O O O Si Si O O Si O O Si O O O O Si O Si Si O O Si O O O O O O O O Si O O O Si O O O O Si Si Si Si O Si Si O O O O O Si O O Hf O O Hf O Hf Hf O O O Hf Hf O O Hf O Hf O Hf O O O Hf O Hf O O O O O Hf O O O O O O O O O O O O O O O O Hf O O Hf Hf O O O Hf O O Hf Hf O O O Hf O O Hf Hf O Hf Hf Hf U O O U O O O O O O O O O O O O O Yb O Yb U U O U O O O U O", "tags": "11001001010010001110111011101010100111100110100101100101011000010011101021212121212121112222221211111221222211121111211111121122221122221221212211111111111111111111111111111", "positions_angstrom": [[10.361, 2.933, 12.254], [4.284, 8.481, 9.762], [0.344, 5.976, 6.088], [9.718, 9.804, 5.277], [5.645, 2.389, 10.232], [4.152, 6.838, 7.775], [7.251, 0.693, 5.161], [8.428, 4.409, 11.292], [0.529, 8.757, 7.395], [7.498, 0.426, 12.486], [0.458, 9.596, 8.767], [3.5, 6.407, 6.348], [3.458, 4.847, 11.506], [6.832, 5.11, 6.638], [0.654, 3.058, 7.82], [5.507, 4.121, 6.506], [6.606, -0.013, 9.633], [8.989, 8.41, 10.999], [8.171, 5.673, 8.986], [6.113, 8.684, 7.781], [1.531, 2.232, 10.323], [5.195, 3.82, 9.614], [7.633, 5.572, 10.474], [4.323, 5.068, 5.891], [10.185, 8.071, 12.04], [3.18, 9.42, 10.508], [1.187, 2.097, 15.35], [5.189, 3.599, 8.014], [0.466, 2.102, 9.114], [5.562, 2.706, 5.634], [3.516, 6.457, 11.456], [8.28, 10.356, 7.364], [5.923, 0.461, 12.076], [6.818, 10.139, 8.047], [4.544, 0.043, 5.245], [1.426, 2.794, 11.859], [2.515, 1.624, 14.469], [5.003, 7.685, 13.458], [9.622, 9.052, 9.63], [5.759, 1.071, 5.798], [3.595, 9.379, 7.395], [1.99, 4.301, 11.946], [6.127, 5.025, 10.234], [9.48, 6.137, 7.018], [4.558, 4.288, 12.504], [8.721, 3.647, 7.368], [3.735, 7.748, 5.386], [1.745, 9.346, 9.756], [0.486, 8.895, 5.761], [9.52, 2.421, 9.806], [6.339, 2.564, 14.846], [1.92, 6.02, 6.566], [4.563, 8.34, 8.199], [3.925, 0.378, 10.404], [1.916, 9.595, 5.316], [3.698, 4.239, 10.017], [0.292, 7.362, 5.192], [3.58, 7.5, 12.7], [5.484, 0.818, 10.532], [8.717, 0.44, 5.893], [3.476, 9.358, 5.767], [0.119, 4.393, 5.609], [10.071, 3.192, 6.604], [9.065, 2.914, 11.291], [9.642, 1.796, 5.891], [0.574, 0.648, 8.391], [3.059, 8.907, 12.044], [8.196, 9.559, 11.9], [10.148, 0.144, 13.547], [8.234, 5.179, 7.505], [7.972, 7.107, 10.972], [5.866, 0.78, 7.394], [7.004, 5.242, 23.076], [7.057, 5.497, 14.2], [5.255, 6.356, 22.785], [7.01, 6.237, 18.706], [7.002, 3.869, 24.548], [5.12, 3.931, 20.443], [1.756, 2.578, 24.176], [4.263, 7.737, 19.471], [3.506, 3.87, 24.547], [6.171, 7.562, 17.358], [8.755, 7.829, 24.172], [6.966, 0.937, 18.677], [1.757, 9.084, 22.589], [2.434, 4.77, 15.871], [8.872, 3.81, 20.531], [7.033, -0.291, 20.953], [3.504, 5.242, 23.073], [3.504, 9.119, 24.548], [10.505, -0.004, 23.072], [10.505, 3.872, 24.548], [3.505, 1.428, 24.602], [7.005, 6.678, 24.601], [3.833, 1.136, 19.147], [1.756, 3.833, 22.592], [1.316, 3.457, 17.041], [10.506, 5.112, 20.911], [10.716, 2.676, 20.307], [2.978, 0.184, 14.996], [8.986, 3.232, 14.856], [8.753, 3.834, 22.593], [8.755, 2.578, 24.175], [10.437, 7.682, 20.441], [10.505, 1.43, 24.6], [3.504, 6.678, 24.598], [5.255, 1.107, 22.785], [10.505, 6.681, 24.6], [3.246, -0.396, 17.9], [7.686, 5.839, 16.655], [8.562, -0.313, 18.85], [8.753, 9.083, 22.588], [0.818, 0.217, 18.189], [10.161, -0.157, 20.932], [6.987, 7.636, 20.247], [3.842, -0.107, 20.782], [8.754, 6.358, 22.784], [5.42, 9.538, 15.85], [5.551, 4.956, 18.803], [4.436, 8.544, 17.75], [10.496, 5.174, 16.493], [7.034, 4.704, 20.939], [10.093, 1.001, 19.366], [7.004, -0.007, 23.075], [5.128, 1.441, 17.271], [5.617, 2.102, 19.663], [10.504, 9.122, 24.541], [1.756, 7.829, 24.172], [5.254, 9.08, 22.591], [1.756, 1.11, 22.785], [8.674, 8.927, 20.43], [1.862, 3.872, 20.516], [5.256, 3.831, 22.59], [7.006, 1.428, 24.601], [7.005, 9.12, 24.547], [5.255, 7.826, 24.174], [8.293, 2.21, 19.511], [8.754, 1.109, 22.784], [3.504, -0.007, 23.076], [8.832, 5.215, 15.265], [1.754, 6.358, 22.783], [5.336, 8.973, 20.594], [10.504, 5.244, 23.076], [5.256, 2.577, 24.174], [6.227, 7.193, 15.206], [4.873, 5.958, 15.625], [9.802, -0.405, 15.954], [5.588, 0.912, 15.421], [3.482, 5.067, 20.955], [7.794, 8.239, 14.698], [9.951, 6.731, 14.458], [10.011, 2.391, 17.254], [0.853, 7.566, 17.258], [5.606, -0.559, 18.792], [8.884, 7.558, 18.577], [3.137, 7.823, 16.352], [3.819, 2.518, 14.822], [1.107, 8.587, 14.796], [2.163, 1.786, 12.88], [8.766, 5.054, 18.942], [7.598, 0.388, 14.103], [5.055, 4.195, 14.431], [7.575, 1.103, 16.687], [1.676, 9.799, 16.593], [1.639, 6.6, 15.607], [10.439, 6.436, 18.956], [3.347, 2.596, 20.501], [9.342, 1.442, 15.543], [2.577, 6.757, 13.779], [2.548, 2.449, 18.079], [8.085, 1.792, 11.881], [9.785, 8.809, 13.974], [1.38, 4.869, 18.699]]}, "run_times": ["melt and quench of 2 cells with the learned potential PET-MAD, 64 runs (173 atoms): 2,969 to 5,810 s each on 4 vCPUs (AMD EPYC, Intel Xeon).", "r²SCAN relaxation in VASP, 127 runs (173 atoms): 1,730 to 6,597 s each on 16 vCPUs (AMD EPYC, Intel Xeon).", "HSE06 single point in VASP, 4 runs (173 atoms): 1,782 to 3,195 s each on 16 vCPUs (AMD EPYC, Intel Xeon).", "r²SCAN relaxation in VASP, with no result as it passed its time limit: 24,004 s on 16 vCPUs (Intel Xeon)."]}